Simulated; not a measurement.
{"property": "capture of carriers at a defect's level", "host": "silicon", "formula": "Si", "space_group": "Fd-3m", "defect": "an interstitial Hf", "symbol": "Hf_i", "level": "(+1/0)", "series": ["Capture at the levels of Hf_i in silicon", "Capture at the (+1/0) level of Hf_i in silicon, alone and with a neighbouring defect", "Capture at the (+1/0) level of interstitials in silicon", "Capture at the (+1/0) level of interstitial Hf, in several hosts"], "method": "Every value is calculated by DFT, and not measured, in our plane-wave PAW DFT code. Each is under its method's name: the screened hybrid HSE06; DD-r²SCAN, which is r²SCAN with a share of 1/ε∞ = 0.089 of unscreened exact exchange; the middle-range hybrid HISS; or plain r²SCAN, whose gap is too narrow. The cell has 216 sites, on r²SCAN's lattice, with a shifted 2×2×2 k-mesh and smooth cutoffs centred on 300 eV (HSE06 and HISS) and 330 eV (DD-r²SCAN and r²SCAN). Each charge's start came from a search of many sites, shapes and spins in r²SCAN and HSE06. HSE06 relaxed those starts. To find two states that a downhill path joins, one charge's structure is then given the other charge and relaxed. Each method relaxed both states at those spins, and followed each along the line through the minima, with closed shells kept unpolarised. Lower electronic states were searched for at both minima's structures, and not at the other points. The points take a looser SCF tolerance than the default, which moved a test's energy by under 0.2 meV. Where the carrier leaves its orbital on the defect, the difference of the two curves is extended as a straight line. Levels have Kumagai and Oba's correction (Phys. Rev. B 89, 195205), and count from that method's own band edges. Cross-sections follow Alkauskas, Yan and Van de Walle (Phys. Rev. B 90, 075202), on each method's anharmonic curves. All take HSE06's electron–phonon coupling with the bands within 26 meV of the edge, uncorrected for the cell's charge, and a point charge's Sommerfeld factor at HSE06's harmonic mean mass. That analysis is by our own code. There is no spin–orbit coupling, dispersion term, vibrational entropy or narrowing of the gap by vibrations.", "lab_check": {"result": "This kind missed most of the marks that were set before it was compared with measurements. Only its levels passed. The figures are HSE06's, mostly for Si, Ge and GaN, and no gate oxide or silicon nitride was checked.", "levels": "Passed in HSE06 and DD-r²SCAN, and missed in the other two. 55 of 57 were found, and missed by 0.13 eV on average (10% of the gap), and by up to 0.67. DD-r²SCAN's missed by 0.13, HISS's by 0.18 and r²SCAN's by 0.28. Differences within a host missed by 0.14 eV, which is 90% of their mean size, though those over 0.2 eV had the right sign in 93% of pairs. The only three in oxides (Ga₂O₃ and ZnO) were all about 0.4 eV too shallow (34 to 71% of their depth). HSE06's gaps of GaN and AlN are 8% too narrow, and the other hybrids' 5 to 16% too wide. Oxides' gaps may be further off.", "relaxation_energies": "Missed. 20 were too large by 0.17 eV on average (53% of the measured mean), as an offset and not a factor, and the other hybrids' were larger still. In GaN about 0.07 eV of that comes from how the measured ones are defined. Changes within a host were good to 28%, and those over 0.1 eV had the right sign in 96% of pairs. Ten phonon energies were 37% too low, largely as they leave out the ions beyond the cell.", "light": "Missed. All 16 energies were too low, by 0.45 eV on average (17%; DD-r²SCAN's missed by 12% and HISS's by 11%) and by up to 1.3 in ZnO, though changes over 0.2 eV within a host all had the right sign. Ten widths in GaN were within 11% on average, but their order was unreliable.", "cross_sections": "Missed badly. 30 of 44 got a value. The 16 that release under three times their relaxation energy were off by a median factor of 10, and by up to 10⁵. The other 14 were off by a median factor of about 6,000, and by up to 10¹⁰ or more, nearly all too low, as were all 7 at attractive centres.", "barriers": "Missed. The cross-sections' own had a value for only 11, which missed by 0.02 eV on average, or as much as their size. Of the 16 classical barriers on the curves, 8 were under 0.1 eV, and the rest were 0.12 to 2.3 eV. So a high barrier or a small cross-section here doesn't show that the real capture is slow."}, "known_error": "A random sample, of 69 levels of 25 defects, was repeated in HSE06 in a cell about twice as large, at one k-point. In gaps over 2 eV the levels moved by 0.3% of the gap on average, the relaxation energies by 1.5% of their mean and the barriers by 5% of theirs. In narrower gaps those were 1.3%, 7% and 27%, the last mostly in a few cases. Cross-sections typically moved under twofold, but at worst by over 10⁵ (in Ge). By the later, fuller set of those repeats, about one in nine distances between the minima, and one in seven Huang–Rhys factors, moved by 10% or more. Searching 26 crossings in all coordinates changed their barriers by about 20% of their mean, and lowered 5 by over 0.1 eV. In a small cell, VASP's HSE06 repeated 172 sums of the two relaxation energies to 0.3% of their mean in the wider gaps, and to 0.5% in the narrower. In one more it ended in another electronic state, and was 55% higher. A barrier that rests on an extended curve is rough. Searching 47 defects again, with three times the random moves, found a state that was over 0.1 eV lower at 5 of their 154 stable charges (3%), all in oxides.", "definitions": "Q is the mass-weighted distance along the straight line from the higher charge's minimum (x = 0) to the lower's (x = 1). A charge's relaxation energy is its energy at the other's structure above its own minimum. Its phonon energy is from the cell's curvature along Q about that minimum, and its Huang–Rhys factor counts the phonons in its relaxation. A barrier on the curves is the least classical energy at which the two states meet, with the carrier at its band's edge. Tunnelling or a crossing off the line can make a real activation energy far lower, and a repulsive centre's field adds to it. Marcus's is (released − λ)²/4λ, for the mean relaxation energy λ, where the two are within twofold. A capture is inverted if it releases more than the final charge's relaxation energy. Light's energies are vertical ones, between the level and that band's edge. They're given where they lie in the gap and both charges keep the carrier on the defect, and don't show that it glows. A width is at half height, for a Gaussian. It takes one vibration along the line for all those in the cell, and so is narrower than they would give wherever soft and stiff ones both take part. A cross-section is for direct capture by many phonons alone, into one final structure, and is the coefficient over √(3kT/m), with the density-of-states mass. It leaves out capture through excited or hydrogen-like states, other vibrations, Auger capture and light, so a real one can be far larger. The carrier is taken to be in its band, though many oxides trap holes by themselves. A host's atom between the sites, with an empty site beside it, has sometimes just swung aside by about 1 Å, with its bonds whole. A small v is a vacancy.", "notes_with_values_in_HSE06_unless_they_name_another_method": ["Some of these results are doubtful; see the notes after them."], "band_gap_eV": {"HSE06": 1.14, "DD-r²SCAN": 1.15, "HISS": 1.42, "r²SCAN": 0.77}, "level_above_valence_band_eV": {"HSE06": 0.88, "DD-r²SCAN": 0.85, "HISS": 1.16, "r²SCAN": 0.57}, "distance_between_the_minima_u½Å": {"HSE06": 0.8, "DD-r²SCAN": 0.76, "HISS": 0.79, "r²SCAN": 0.71}, "longest_move_of_an_atom_Å": {"HSE06": 0.04, "DD-r²SCAN": 0.04, "HISS": 0.04, "r²SCAN": 0.04}, "states": [{"charge": 1, "net_spin_μB": 3, "structure_in_HSE06": "One Hf lies between the sites, with 10 Si at 2.52 to 2.80 Å.", "relaxation_energy_eV": {"HSE06": 0.06, "DD-r²SCAN": 0.06, "HISS": 0.06, "r²SCAN": 0.05}, "phonon_energy_meV": {"HSE06": 28, "DD-r²SCAN": 28, "HISS": 29, "r²SCAN": 28}, "Huang_Rhys_factor": {"HSE06": 2.2, "DD-r²SCAN": 2.0, "HISS": 2.3, "r²SCAN": 1.7}}, {"charge": 0, "net_spin_μB": 2, "structure_in_HSE06": "One Hf lies between the sites, with 10 Si at 2.47 to 2.82 Å.", "relaxation_energy_eV": {"HSE06": 0.05, "DD-r²SCAN": 0.05, "HISS": 0.06, "r²SCAN": 0.04}, "phonon_energy_meV": {"HSE06": 28, "DD-r²SCAN": 28, "HISS": 29, "r²SCAN": 27}, "Huang_Rhys_factor": {"HSE06": 2.0, "DD-r²SCAN": 1.9, "HISS": 2.0, "r²SCAN": 1.6}}], "electron_capture": {"reaction": "Hf_i(+1) + e⁻ → Hf_i(0)", "centre": "attractive", "energy_released_eV": {"HSE06": 0.26, "DD-r²SCAN": 0.3, "HISS": 0.26, "r²SCAN": 0.2}, "barrier_rests_on_an_extended_curve_in": "HSE06, DD-r²SCAN, HISS and r²SCAN", "barrier_on_the_curves_eV": {"HSE06": 0.2, "DD-r²SCAN": 0.3, "HISS": 0.18, "r²SCAN": 0.16}, "Marcus's_barrier_eV": {"HSE06": 0.17, "DD-r²SCAN": 0.28, "HISS": 0.16, "r²SCAN": 0.14}, "emitted_light_eV": {"HSE06": 0.2, "DD-r²SCAN": 0.25, "HISS": 0.2, "r²SCAN": 0.16}, "its_width_at_0_K_eV": {"HSE06": 0.09, "DD-r²SCAN": 0.09, "HISS": 0.09, "r²SCAN": 0.08}, "absorbed_light_that_frees_the_carrier_eV": {"HSE06": 0.32, "DD-r²SCAN": 0.36, "HISS": 0.33, "r²SCAN": 0.25}, "doubts_on_the_cross_section": "In HSE06 the capture releases over three times its relaxation energy, where one vibration gives far too little, and other routes usually take over. An attractive centre often captures much faster through its hydrogen-like states.", "direct_multiphonon_cross_section_at_300_K_cm²": {"HSE06": 8.1e-15, "DD-r²SCAN": 9.9e-16, "HISS": 1e-14, "r²SCAN": 2e-14}, "its_range_among_the_hybrids_in_decades": 1.0, "in_HSE06": {"coupling_eV_per_u½Å": 0.058, "coupling_taken_at": "Hf_i(0)", "Sommerfeld_factor_at_300_K": 7.4, "coefficient_at_300_K_cm³_per_s": 1.7e-07, "cross_section_cm²": {"150 K": 3.6e-15, "450 K": 1.6e-14}, "its_activation_energy_near_300_K_eV": 0.04}}, "hole_capture": {"reaction": "Hf_i(0) + h⁺ → Hf_i(+1)", "centre": "neutral", "energy_released_eV": {"HSE06": 0.88, "DD-r²SCAN": 0.85, "HISS": 1.16, "r²SCAN": 0.57}, "barrier_on_the_curves_eV": {"HSE06": 2.41, "DD-r²SCAN": 2.36, "HISS": "over 2.5", "r²SCAN": 1.13}, "Marcus's_barrier_eV": {"HSE06": "over 2.5", "DD-r²SCAN": "over 2.5", "HISS": "over 2.5", "r²SCAN": 1.54}, "emitted_light_eV": {"HSE06": 0.82, "DD-r²SCAN": 0.79, "HISS": 1.09, "r²SCAN": 0.52}, "its_width_at_0_K_eV": {"HSE06": 0.1, "DD-r²SCAN": 0.1, "HISS": 0.11, "r²SCAN": 0.09}, "absorbed_light_that_frees_the_carrier_eV": {"HSE06": 0.93, "DD-r²SCAN": 0.9, "HISS": 1.22, "r²SCAN": 0.61}, "doubts_on_the_cross_section": "In HSE06 the capture releases over three times its relaxation energy, where one vibration gives far too little, and other routes usually take over.", "direct_multiphonon_cross_section_at_300_K_cm²": {"HSE06": "under 1e-24", "DD-r²SCAN": "under 1e-24", "HISS": "under 1e-24", "r²SCAN": "under 1e-24"}, "in_HSE06": {"coupling_eV_per_u½Å": 0.0017, "coupling_taken_at": "Hf_i(+1)", "Sommerfeld_factor_at_300_K": 1.0}}, "agreement_between_methods": {"the_level_lies": {"in the gap's upper half": "HSE06, DD-r²SCAN, HISS and r²SCAN"}, "the_lower_barrier_on_the_curves_is": {"the electron's": "HSE06, DD-r²SCAN, HISS and r²SCAN"}, "the_electron's_capture_is": {"inverted": "HSE06, DD-r²SCAN, HISS and r²SCAN"}, "the_hole's_capture_is": {"inverted": "HSE06, DD-r²SCAN, HISS and r²SCAN"}, "range_of_λ_among_the_hybrids_as_percent_of_its_mean": 11}, "atoms_in_HSE06": {"orbital_that_takes_the_carrier": "By Löwdin's projections at x = 0.5 and one k-point, which can make like atoms differ, it has 28% on Hf1 (mostly d), 8% on Si9 (mostly p), 8% on Si8 (mostly p) and 8% on Si10 (mostly p), and 9% on the half of the atoms that is furthest from the defect.", "bonds_and_near_distances_that_change_most_Å_from_+1_to_0": ["Si9–Si4 2.458 → 2.409", "Si10–Si2 2.457 → 2.410", "Si8–Si3 2.458 → 2.410", "Si1–Hf1 2.518 → 2.472", "Si5–Hf1 2.801 → 2.772", "Si7–Hf1 2.801 → 2.772"], "columns": "atom | place at x = 0, in Å from the defect's middle | move to x = 1, in Å | moments at x = 0 and 1, in μB", "nearest_atoms": ["Hf1 | 0.00 0.00 0.00 | -0.01 -0.01 -0.01 | 0.84 0.54", "Si1 | -1.45 -1.45 -1.45 | 0.02 0.02 0.02 | 0.10 0.06", "Si2 | 1.45 -1.45 1.45 | -0.02 -0.03 -0.02 | 0.10 0.07", "Si3 | 1.45 1.45 -1.45 | -0.02 -0.02 -0.03 | 0.10 0.07", "Si4 | -1.45 1.45 1.45 | -0.03 -0.02 -0.02 | 0.10 0.07", "Si5 | 0.00 2.80 0.00 | 0.01 -0.04 0.01 | 0.13 0.11", "Si6 | 2.80 0.00 0.00 | -0.04 0.01 0.01 | 0.13 0.11", "Si7 | 0.00 0.00 2.80 | 0.01 0.01 -0.04 | 0.13 0.11", "Si8 | 0.00 0.00 -2.80 | 0.02 0.02 -0.03 | 0.13 0.07", "Si9 | -2.80 0.00 0.00 | -0.03 0.02 0.02 | 0.13 0.07", "Si10 | 0.00 -2.80 0.00 | 0.02 -0.03 0.02 | 0.13 0.07"]}, "curves_in_HSE06": {"columns": "x | Q in u½Å | the cell's energy in eV above its own minimum, of Hf_i(+1) | of Hf_i(0). Brackets mark a point that the curve leaves out, as one charge's electrons are changing their state there or before it, and a dash one that wasn't obtained.", "points": ["-7.63 | -6.08 | 2.604 | –", "-5.40 | -4.30 | 1.374 | –", "-3.35 | -2.67 | 0.571 | –", "-1.54 | -1.23 | 0.129 | (0.145)", "0.00 | 0.00 | 0.000 | 0.055", "0.25 | 0.20 | 0.004 | 0.031", "0.50 | 0.40 | 0.015 | 0.014", "0.75 | 0.60 | 0.034 | 0.004", "1.00 | 0.80 | 0.061 | 0.000", "2.57 | 2.05 | 0.424 | 0.154", "4.06 | 3.23 | 1.112 | 0.626", "5.47 | 4.36 | 2.123 | 1.424", "6.88 | 5.48 | 3.537 | 2.625"]}, "host_crystal": {"primitive_cell_Å": ["0.0000 2.7221 -2.7221", "-2.7221 -2.7221 0.0000", "0.0000 2.7221 2.7221"], "supercell_matrix": [[-3, -6, -3], [-3, 0, 3], [-3, 0, -3]], "nearest_image_Å": 16.3, "means_over_directions_in_HSE06": {"optical_permittivity": 11.22, "static_permittivity": 11.2}, "masses_of_one_band_and_valley_in_HSE06": {"electron": {"density_of_states": 0.32, "harmonic_mean": 0.26}, "hole": {"density_of_states": 0.57, "harmonic_mean": 0.22}}}, "notes_on_the_results": {"notes_with_values_in_HSE06_unless_they_name_another_method": ["Hf_i(0) has parallel spins that are shared among several atoms, which a hybrid's single determinant may favour too much.", "In the search for starts Hf_i(0) had another spin within 0.1 eV, so its spin is undecided."]}, "run_times": ["HSE06 relaxation and search for lower electronic states in our DFT code, 3 runs (217 atoms): 37 to 67 s each on one H100.", "HSE06 in our DFT code: both charges' relaxations, the points of both curves, and the searches for lower electronic states (217 atoms): 369 s on one H100.", "HSE06 relaxation of the perfect supercell, and band edges in the primitive cell, in our DFT code (216 atoms): 23 s on one H200.", "HSE06 electron–phonon couplings with the band edges in our DFT code (217 atoms): 315 s on one H100.", "DD-r²SCAN in our DFT code: both charges' relaxations, the points of both curves, and the searches for lower electronic states (217 atoms): 498 s on one H100.", "DD-r²SCAN relaxation of the perfect supercell, and band edges in the primitive cell, in our DFT code (216 atoms): 18 s on one H200.", "HISS in our DFT code: both charges' relaxations, the points of both curves, and the searches for lower electronic states (217 atoms): 408 s on one H100.", "HISS relaxation of the perfect supercell, and band edges in the primitive cell, in our DFT code (216 atoms): 29 s on one H100.", "r²SCAN in our DFT code: both charges' relaxations, the points of both curves, and the searches for lower electronic states (217 atoms): 3,509 s on 32 vCPUs (AMD EPYC 9755).", "r²SCAN relaxation of the perfect supercell, and band edges in the primitive cell, in our DFT code (216 atoms): 31 s on 32 vCPUs (AMD EPYC)."]}